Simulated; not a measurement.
{"formula": "Li4MnFe3O8", "space_group": "C2/m", "property": "effective masses", "method": {"name": "r²SCAN+U without spin–orbit coupling or phonons, as the bare bands' conductivity masses, averaged over each edge's carriers at 300 K", "program": "The DFT code and BoltzTraP2 26.3.1"}, "notes": ["A carrier's mass is the harmonic mean over directions.", "The distance to the next band is the least at one k-point, among the states within 0.1 eV of the edge.", "The moments are held in their order, which a real crystal may have lost at 300 K. Another order, even of nearly the same energy, can halve or double a heavy mass.", "Values are capped at 50 mₑ. A heavier mass is only rough, and the interpolation's noise can make it far too light.", "The calculated cell is nearly 8 copies of a smaller one. That folds the bands, so the next band can be the same one, brought from another wavevector.", "These masses can depend strongly on the U, and with the same U two codes differed by a quarter in one of our tests. Real carriers in such a crystal may hop as small polarons, which are left out.", "The remaining notes are on the crystal's structure and ground state.", "In our tests on oxides, the gap in r²SCAN with a U missed measured ones by 0.5 eV on average, and was about as often too wide as too narrow.", "r²SCAN+U can choose the wrong magnetic order, or give one to a crystal that really has none."], "caution": "Some of these results are doubtful; see the notes after them.", "structure": {"cell": {"a": 10.353, "b": 5.839, "c": 5.858, "beta": 124.31}, "sites": [["Li", "2a", 0, 0, 0], ["Li", "2b", 0, 0.5, 0], ["Li", "4f", 0.25, 0.25, 0.5], ["Mn", "2c", 0, 0, 0.5], ["Fe", "2d", 0, 0.5, 0.5], ["Fe", "4e", 0.25, 0.25, 0], ["O", "4i", 0.2577, 0, 0.7735], ["O", "4i", 0.2603, 0, 0.2517], ["O", "8j", 0.0078, 0.2401, 0.7386]], "relaxed_in": "r²SCAN+U (U = 1.7 eV on Mn and 2.5 eV on Fe)", "starting_structure": "a calculated one from the Materials Project"}, "values": {"electron_mass_mₑ": 3.2, "electron_masses_by_direction_mₑ": {"at 21° from the normal to the ab plane": 1.6, "along b": 3.2, "at 2° from [10−1]": "over 50"}, "electron_density_of_states_mass_mₑ": 4.3, "effective_density_of_conduction_states_at_300_K_per_cm3": 2.2e+20, "distance_to_the_next_conduction_band_of_its_spin_eV": 0.06, "hole_mass_mₑ": 4.3, "hole_masses_by_direction_mₑ": {"at 21° from the normal to the ab plane": 2.3, "along b": 3.9, "at 2° from [10−1]": "over 50"}, "hole_density_of_states_mass_mₑ": 7.6, "effective_density_of_valence_states_at_300_K_per_cm3": 5.3e+20, "distance_to_the_next_valence_band_of_its_spin_eV": 0.41}, "ground_state": {"method": "r²SCAN+U", "program": "dft", "energy_above_hull_meV_per_atom": 33, "magnetic_order": "antiferromagnetic"}, "notes_on_the_results": {"notes": ["Electrons: 1.59 mₑ at 21° from the normal to the ab plane, 3.24 along b and 2200 at 2° from [10−1], with a harmonic mean of 3.20. Their density-of-states mass, with all bands and valleys, is 4.28 mₑ. At the edge's own wavevector, the next band of its spin lies 0.11 eV higher. Among the states within 0.1 eV of the edge, that vertical distance falls to about 0.06 eV.", "Holes: 2.29 mₑ at 21° from the normal to the ab plane, 3.92 along b and 270 at 2° from [10−1], with a harmonic mean of 4.32. Their density-of-states mass, with all bands and valleys, is 7.63 mₑ. At the edge's own wavevector, the next band of its spin lies 1.08 eV lower. Among the states within 0.1 eV of the edge, that vertical distance falls to about 0.41 eV.", "The gap of these bands, 1.17 eV, is well under HSE06's, 2.22, but HSE06 can overstate the gaps of such compounds, so either may be the nearer."], "on_the_method": {"known_error": "We have no test on magnets or on bands as narrow as its electrons' and holes', whose masses depend strongly on the functional and the U, and whose real carriers often hop as small polarons."}}, "run_times": {"this_property": ["r²SCAN+U single point with band energies, 6 runs (32 atoms, 160 k-points, spin-polarised): from 10 s (bands at 1 k-point) to 96 s (bands at 320 k-points) on 16 vCPUs, summing to 5.2 min.", "BoltzTraP2, band interpolation and Boltzmann transport (32 atoms, 10 bands, 492 irreducible k-points): 7 s on 4 vCPUs (Intel Xeon).", "Together these used 84 vCPU-minutes."]}}